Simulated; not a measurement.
{"formula": "Tl2Cr3O12", "space_group": "Pbcn", "property": "refractive index and optical absorption", "method": {"name": "r²SCAN by independent particles, moved to HSE06's gap, without excitons, local fields, phonons or spin–orbit coupling", "program": "dft", "known_error": "In our tests on 54 crystals with direct gaps over 1.2 eV, it missed the refractive index measured below the gap by 3% on average, while Abbe numbers were about a quarter too high, and absorption near the edge was often only half the measured."}, "notes": ["If p, d or f levels of Tl form a band edge, spin–orbit coupling mixes them, which can brighten a weak or forbidden transition, though not one that parity forbids, and can shrink the spread between polarisations.", "The chromate ion also absorbs light below this gap, by an excitation within the ion, so the gap is no edge of absorption. The onsets and the Abbe number are then too high, and the index too low.", "The onsets share the error of HSE06's gap. We have no test on chromates, and in our tests on 35 oxides of other early transition metals with wide gaps, HSE06 lay 1.0 eV above the measured edge of absorption on average.", "The remaining notes are on the crystal's structure and ground state.", "The gap in r²SCAN is typically 20 to 30% too narrow, by our tests."], "values": {"refractive_index_at_long_wavelengths": 2.18, "electronic_permittivity": 4.76, "refractive_index_at_589_nm": 2.3, "refractive_index_at_589_nm_by_polarisation": {"along a": 2.29, "along b": 2.29, "along c": 2.31}, "birefringence_at_long_wavelengths": 0.016, "birefringence_at_589_nm": 0.02, "abbe_number": 13, "onset_of_direct_absorption_at_1_per_μm_eV": 3.24, "onset_above_band_gap_eV": 0.11, "onset_of_direct_absorption_at_10_per_μm_eV": 3.75, "direct_absorption_at_589_nm_per_μm": 0, "efficiency_of_an_ideal_solar_cell_0.5_μm_thick_by_direct_absorption_percent": 2.5}, "structure": {"cell": {"a": 12.932, "b": 8.74, "c": 8.787}, "sites": [["Tl", "8d", 0.0931, 0.2472, 0.1034], ["Cr", "4c", 0, 0.6075, 0.25], ["Cr", "8d", 0.1679, 0.1168, 0.4701], ["O", "8d", 0.072, 0.2811, 0.8577], ["O", "8d", 0.0735, 0.5, 0.6431], ["O", "8d", 0.0834, 0.2218, 0.3583], ["O", "8d", 0.0996, 0.0056, 0.583], ["O", "8d", 0.2386, 0.2326, 0.5765], ["O", "8d", 0.2392, 0.0179, 0.3652]], "relaxed_in": "r²SCAN", "starting_structure": "a measured one from the Crystallography Open Database"}, "ground_state": {"method": "r²SCAN", "program": "dft", "energy_above_hull_meV_per_atom": 15, "magnetic_order": "none"}, "notes_on_the_results": {"notes": ["Every transition is moved up by 0.97 eV, which makes the least direct gap 3.12 eV, as in HSE06. That is also its band gap.", "The transition across r²SCAN's least direct gap, at Γ, is forbidden or nearly so: its Kane energy 2|p|²/m is under 0.01 eV. The first transition at that point whose mean Kane energy is 1 eV or more lies 1.16 eV higher.", "Some polarisation reaches 1 per μm at 3.21 eV, and at 3.39 eV all of them do, a spread of 0.18 eV. By axis, it is first reached at 3.21 eV along a, 3.39 eV along b and 3.22 eV along c.", "Up to 10 eV, the mean ε₂, smoothed by 0.1 eV, has peaks of 6.3 at 4.7 eV and 6.4 at 7.7 eV.", "Sunlight (AM1.5G) offers 1.3 mA/cm² above the band gap of 3.12 eV, of which a film 500 nm thick on a mirror, with no reflection at its front, absorbs 1.0. With only the radiative loss of a perfect absorber with that gap, a film's efficiency would be 2.5%."]}, "run_times": {"this_property": ["HSE06 single point with band energies (68 atoms, 8 k-points, bands at 4 k-points): 1.8 min on 32 vCPUs (Intel Xeon).", "r²SCAN single point with independent-particle optics (68 atoms, 24 k-points, 548 bands, k·p interpolation between the k-points): 90 s on 16 vCPUs (AMD EPYC).", "r²SCAN single point with independent-particle optics (68 atoms, 24 k-points, 1 k-point for the optics, 157 empty bands): 59 s on 16 vCPUs (AMD EPYC).", "Together these used 98 vCPU-minutes."]}}